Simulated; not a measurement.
{"material": "amorphous Si₀.₈Al₀.₂O₀.₇₆N₀.₇₆ on Si₃Ge", "family": "amorphous insulators on silicon, germanium and other cubic channels", "design": {"channel": "Si3Ge", "host": "Si", "guest": "Al", "share": 0.2, "nitrogen": 0.5}, "what": "one cell of amorphous Si₀.₈Al₀.₂O₀.₇₆N₀.₇₆", "formula": "Al10N38O38Si40", "method": "Quenched from the melt with the learned potential PET-MAD, which also gave the vibrations, and relaxed with its cell in r²SCAN (our DFT code). The gap with vibrations is from one snapshot, so its difference from the gap at rest is noisy. A gap is at Γ. It passes over one filled level for every 20 anions, and up to as many empty ones that are spread over fewer than ten atoms. The optical permittivity is from r²SCAN in VASP.", "check_against_measurements": {"summary": "This method failed its check, against internal photoemission from one group on 12 channels and photoemission from seven groups on silicon. Between channels, a change in the insulator's conduction edge over the channel's valence edge was 0.68 eV off (root mean square), where 0.5 was allowed and predicting no change gives 0.70. A change of insulator was 0.69 eV off for electrons, against 0.64, and 0.87 for holes, against 0.92. Without silica, both were about twice as far off as predicting no change. Against internal photoemission, the conduction edges of insulators other than silica lay 0.5 eV too low on silicon, on average, and 0.5 eV too high on germanium. Barriers for holes were 0.7 eV too high on average, and Al₂O₃'s and HfO₂'s on silicon 0.9 to 2.3 eV too high. Nine of the alloy channels weren't compared, SiGe among them. The channel's gap, which the barrier for electrons subtracts, is unchecked, as are the density, the permittivity and the bonds.", "properties": {}}, "caveats": ["By our own rule, a cell is partly crystallised if its cations' strongest Bragg peak is over half a perfect crystal's. Glassy ones have 0.15 to 0.4 of it, and some lie between.", "The hybrid's gaps of these glasses can miss those of real films by about 2 eV either way. Silica's is 9.9 eV against a measured 8.9 (Afanas'ev and Stesmans, 2000)."], "quench_ps": 14.4, "partly_crystallised": false, "density_g_cm3": 2.638, "optical_permittivity_zz": 2.979, "gap_ev": {"r2scan": 4.111, "hse06": 5.052, "dielectric_dependent_pbe0": 6.585, "dielectric_dependent_pbe0_with_vibrations": 6.335}, "cations": {"Al": {"anions_around": 3.9, "median_bond_angstrom": 1.845}, "Si": {"anions_around": 3.975, "median_bond_angstrom": 1.704}}, "largest_force_left_ev_angstrom": 0.025, "structure_from_learned_potential": {"lattice_angstrom": [[11.696, 0.0, 0.0], [0.0, 11.696, 0.0], [0.0, 0.0, 11.696]], "sites_fractional": [["Si", 0.6766, 0.4544, 0.8079], ["N", 0.5064, 0.3609, 0.3165], ["N", 0.7954, 0.5144, 0.867], ["O", 0.2857, 0.2655, 0.9901], ["N", 0.8396, 0.8446, 0.4562], ["O", 0.4201, 0.5957, 0.9641], ["N", 0.981, 0.2172, 0.2067], ["Si", 0.0777, 0.5565, 0.0494], ["N", 0.6417, 0.1274, 0.7131], ["O", 0.3823, 0.744, 0.162], ["O", 0.6732, 0.6929, 0.148], ["N", 0.4503, 0.1613, 0.8617], ["N", 0.5169, 0.489, 0.5223], ["N", 0.5651, 0.1414, 0.2881], ["Si", 0.4612, 0.8543, 0.7285], ["N", 0.4113, 0.8001, 0.6033], ["Si", 0.4614, 0.0882, 0.2084], ["Si", 0.369, 0.0476, 0.4222], ["Si", 0.0486, 0.3928, 0.729], ["Si", 0.8876, 0.9033, 0.3298], ["O", 0.0698, 0.1454, 0.6304], ["Si", 0.8153, 0.9022, 0.9538], ["Si", 0.6402, 0.5691, 0.203], ["Al", 0.8312, 0.6568, 0.8089], ["Si", 0.4573, 0.5974, 0.8332], ["Si", 0.0056, 0.5127, 0.552], ["Si", 0.378, 0.2522, 0.5877], ["O", 0.8835, 0.585, 0.2543], ["N", 0.6386, 0.2751, 0.4882], ["Al", 0.1772, 0.4034, 0.477], ["Si", 0.0688, 0.6822, 0.7178], ["Si", 0.2825, 0.8129, 0.8237], ["O", 0.8525, 0.1933, 0.5958], ["O", 0.322, 0.4206, 0.1654], ["Si", 0.0171, 0.3087, 0.3171], ["Si", 0.7764, 0.0654, 0.1159], ["Al", 0.6783, 0.312, 0.0289], ["N", 0.8546, 0.8081, 0.2259], ["O", 0.7874, 0.6955, 0.6747], ["O", 0.3124, 0.6073, 0.5473], ["Si", 0.73, 0.9068, 0.5251], ["N", 0.435, 0.7605, 0.3705], ["Al", 0.1432, 0.9187, 0.4173], ["N", 0.6924, 0.5252, 0.3396], ["Si", 0.8937, 0.4185, 0.9151], ["O", 0.585, 0.9004, 0.7564], ["Al", 0.3174, 0.6825, 0.0308], ["N", 0.8454, 0.3297, 0.0206], ["O", 0.2402, 0.019, 0.4595], ["N", 0.6122, 0.8962, 0.2554], ["Si", 0.5595, 0.2302, 0.7833], ["Si", 0.3877, 0.6574, 0.2806], ["O", 0.0546, 0.7196, 0.302], ["Al", 0.4561, 0.8614, 0.2526], ["Al", 0.7115, 0.1628, 0.5723], ["N", 0.3547, 0.9365, 0.7858], ["O", 0.014, 0.4811, 0.9538], ["N", 0.0503, 0.5363, 0.6913], ["O", 0.6914, 0.4248, 0.6694], ["Si", 0.9433, 0.2287, 0.0644], ["O", 0.8081, 0.7605, 0.9294], ["O", 0.3903, 0.5283, 0.7334], ["Si", 0.2779, 0.7383, 0.5812], ["Si", 0.9585, 0.106, 0.3052], ["N", 0.6328, 0.3279, 0.87], ["O", 0.4999, 0.3059, 0.0576], ["N", 0.1969, 0.7782, 0.4629], ["O", 0.7691, 0.9451, 0.6505], ["Si", 0.9616, 0.7568, 0.9598], ["Al", 0.6647, 0.0295, 0.3246], ["O", 0.9088, 0.3947, 0.3516], ["O", 0.0093, 0.7312, 0.6019], ["O", 0.2583, 0.7992, 0.9549], ["N", 0.4121, 0.1849, 0.4581], ["O", 0.8794, 0.5652, 0.4924], ["Si", 0.5514, 0.4826, 0.3781], ["O", 0.424, 0.1046, 0.0802], ["O", 0.7698, 0.9879, 0.8589], ["Al", 0.4718, 0.41, 0.1699], ["O", 0.6307, 0.4576, 0.1172], ["Si", 0.4873, 0.8288, 0.4843], ["N", 0.9907, 0.7011, 0.835], ["N", 0.9942, 0.1968, 0.4133], ["Si", 0.5924, 0.3753, 0.5862], ["O", 0.4709, 0.9673, 0.4737], ["O", 0.5889, 0.5665, 0.8151], ["O", 0.2031, 0.5931, 0.0181], ["Si", 0.1734, 0.1774, 0.7154], ["N", 0.1551, 0.3561, 0.3295], ["Si", 0.1731, 0.2353, 0.9139], ["O", 0.6219, 0.8204, 0.5181], ["N", 0.2016, 0.1068, 0.8456], ["Si", 0.1536, 0.659, 0.3848], ["N", 0.4938, 0.3025, 0.669], ["N", 0.0173, 0.9707, 0.3381], ["Si", 0.6873, 0.9971, 0.7497], ["O", 0.6962, 0.0352, 0.4734], ["O", 0.0919, 0.4834, 0.1668], ["N", 0.4987, 0.5652, 0.2577], ["N", 0.3083, 0.1507, 0.665], ["N", 0.2067, 0.746, 0.716], ["O", 0.9353, 0.3523, 0.7973], ["O", 0.9548, 0.8948, 0.975], ["O", 0.8924, 0.098, 0.0476], ["Si", 0.4155, 0.2166, 0.9935], ["Si", 0.7141, 0.826, 0.1758], ["N", 0.7358, 0.9293, 0.0706], ["Si", 0.9489, 0.6983, 0.2131], ["Si", 0.3397, 0.0828, 0.7949], ["O", 0.4252, 0.7413, 0.8112], ["Al", 0.8693, 0.7197, 0.5563], ["N", 0.9941, 0.6781, 0.0762], ["N", 0.2577, 0.5926, 0.2994], ["N", 0.1551, 0.3091, 0.7834], ["Si", 0.8366, 0.5112, 0.3601], ["O", 0.0613, 0.2397, 0.992], ["N", 0.106, 0.546, 0.4591], ["Si", 0.9778, 0.2206, 0.554], ["N", 0.3048, 0.3788, 0.5617], ["Si", 0.3832, 0.4982, 0.5956], ["Si", 0.5326, 0.2419, 0.3898], ["O", 0.6882, 0.1679, 0.093], ["N", 0.0301, 0.362, 0.5772], ["Si", 0.2123, 0.4578, 0.2373], ["N", 0.819, 0.0403, 0.2709], ["N", 0.3745, 0.0, 0.2762]]}, "structure_after_r2scan": {"lattice_angstrom": [[11.694, -0.068, -0.379], [-0.068, 11.548, -0.101], [-0.379, -0.101, 11.822]], "sites_fractional": [["Si", 0.679, 0.4617, 0.8171], ["N", 0.4987, 0.3581, 0.3206], ["N", 0.8056, 0.5199, 0.869], ["O", 0.2854, 0.2537, 0.9902], ["N", 0.836, 0.8459, 0.4557], ["O", 0.4111, 0.5934, 0.9577], ["N", 0.9791, 0.2114, 0.2042], ["Si", 0.0753, 0.5564, 0.0546], ["N", 0.6461, 0.1319, 0.7163], ["O", 0.3773, 0.7411, 0.1628], ["O", 0.6568, 0.6929, 0.1441], ["N", 0.4553, 0.1682, 0.8622], ["N", 0.516, 0.4912, 0.5198], ["N", 0.5659, 0.1436, 0.2913], ["Si", 0.4703, 0.8556, 0.7308], ["N", 0.4166, 0.7991, 0.6053], ["Si", 0.466, 0.0809, 0.2055], ["Si", 0.3687, 0.0466, 0.4133], ["Si", 0.0476, 0.3928, 0.7296], ["Si", 0.8818, 0.8995, 0.3304], ["O", 0.0723, 0.1422, 0.6196], ["Si", 0.8217, 0.9092, 0.9606], ["Si", 0.6365, 0.5645, 0.198], ["Al", 0.8373, 0.6608, 0.8054], ["Si", 0.4611, 0.5994, 0.8361], ["Si", 0.0074, 0.5175, 0.5541], ["Si", 0.379, 0.25, 0.5854], ["O", 0.874, 0.5823, 0.2518], ["N", 0.6391, 0.2801, 0.4948], ["Al", 0.1716, 0.4029, 0.4815], ["Si", 0.0725, 0.6863, 0.7234], ["Si", 0.2942, 0.8166, 0.8233], ["O", 0.8551, 0.1931, 0.5945], ["O", 0.2976, 0.4047, 0.1711], ["Si", 0.0072, 0.3076, 0.316], ["Si", 0.7692, 0.0683, 0.1159], ["Al", 0.6933, 0.3248, 0.0338], ["N", 0.8456, 0.8048, 0.2234], ["O", 0.7909, 0.6966, 0.6709], ["O", 0.3126, 0.6069, 0.5475], ["Si", 0.7315, 0.9098, 0.5252], ["N", 0.4383, 0.7547, 0.369], ["Al", 0.1413, 0.917, 0.4163], ["N", 0.6866, 0.5295, 0.3396], ["Si", 0.9012, 0.4171, 0.9102], ["O", 0.5971, 0.9001, 0.7586], ["Al", 0.3177, 0.6834, 0.0276], ["N", 0.8574, 0.3277, 0.0128], ["O", 0.2403, 0.0228, 0.4462], ["N", 0.6054, 0.9026, 0.2432], ["Si", 0.5637, 0.2348, 0.7863], ["Si", 0.3831, 0.6516, 0.2777], ["O", 0.0501, 0.7171, 0.3025], ["Al", 0.4528, 0.858, 0.2533], ["Al", 0.7116, 0.1652, 0.5774], ["N", 0.3672, 0.9388, 0.7859], ["O", 0.0264, 0.4772, 0.9489], ["N", 0.0524, 0.5384, 0.6953], ["O", 0.6882, 0.4341, 0.6799], ["Si", 0.9469, 0.2207, 0.0594], ["O", 0.8145, 0.7663, 0.9237], ["O", 0.4006, 0.5283, 0.7297], ["Si", 0.2796, 0.738, 0.5844], ["Si", 0.9558, 0.1022, 0.3023], ["N", 0.6357, 0.3352, 0.8769], ["O", 0.4901, 0.3184, 0.0633], ["N", 0.1973, 0.7788, 0.4658], ["O", 0.7734, 0.952, 0.6511], ["Si", 0.965, 0.7597, 0.9631], ["Al", 0.6669, 0.0323, 0.3231], ["O", 0.898, 0.3916, 0.3456], ["O", 0.0097, 0.7312, 0.6052], ["O", 0.2672, 0.8024, 0.9503], ["N", 0.4141, 0.1831, 0.4581], ["O", 0.8788, 0.5656, 0.4898], ["Si", 0.5497, 0.4836, 0.3767], ["O", 0.4349, 0.1017, 0.0757], ["O", 0.7844, 0.9932, 0.86], ["Al", 0.4439, 0.3991, 0.1804], ["O", 0.6613, 0.4583, 0.1146], ["Si", 0.4862, 0.8256, 0.4872], ["N", 0.9991, 0.7109, 0.8383], ["N", 0.9853, 0.1969, 0.4102], ["Si", 0.5922, 0.3798, 0.5898], ["O", 0.4672, 0.9639, 0.472], ["O", 0.5947, 0.5753, 0.8322], ["O", 0.2008, 0.5997, 0.0392], ["Si", 0.1759, 0.1765, 0.7101], ["N", 0.1447, 0.3557, 0.3356], ["Si", 0.1706, 0.2229, 0.9114], ["O", 0.6232, 0.8212, 0.5192], ["N", 0.2057, 0.1001, 0.8351], ["Si", 0.1521, 0.6569, 0.3869], ["N", 0.4973, 0.3041, 0.6683], ["N", 0.0122, 0.9673, 0.3385], ["Si", 0.6968, 0.001, 0.7511], ["O", 0.6966, 0.0378, 0.4722], ["O", 0.0792, 0.4801, 0.1686], ["N", 0.4913, 0.556, 0.2451], ["N", 0.3093, 0.1519, 0.6631], ["N", 0.2132, 0.7462, 0.7165], ["O", 0.9339, 0.3532, 0.7905], ["O", 0.9608, 0.8972, 0.9938], ["O", 0.8824, 0.0921, 0.0465], ["Si", 0.4191, 0.217, 0.9938], ["Si", 0.704, 0.8269, 0.1675], ["N", 0.7294, 0.9296, 0.0643], ["Si", 0.9408, 0.6947, 0.2104], ["Si", 0.3447, 0.0851, 0.7918], ["O", 0.4353, 0.7446, 0.8146], ["Al", 0.8679, 0.7204, 0.5557], ["N", 0.9865, 0.6734, 0.0769], ["N", 0.2534, 0.5885, 0.304], ["N", 0.1514, 0.3038, 0.7857], ["Si", 0.8311, 0.5112, 0.3572], ["O", 0.0621, 0.2177, 0.988], ["N", 0.1031, 0.5472, 0.4629], ["Si", 0.976, 0.2204, 0.5493], ["N", 0.3049, 0.3768, 0.5606], ["Si", 0.3871, 0.4979, 0.5927], ["Si", 0.5316, 0.2406, 0.3939], ["O", 0.6903, 0.1796, 0.0972], ["N", 0.0291, 0.3635, 0.5766], ["Si", 0.1988, 0.4527, 0.244], ["N", 0.8148, 0.0393, 0.2679], ["N", 0.3743, 0.9988, 0.2697]]}, "run_times": ["r²SCAN and HSE06 on the channel's crystal in our DFT code (8 atoms): 120 s on 16 vCPUs (Intel Xeon).", "melt, quench and vibrations of the glass with PET-MAD, 6 runs (126 atoms): 1,090 to 1,171 s each on 4 vCPUs (Intel Xeon).", "r²SCAN relaxation of the glass in our DFT code, 5 runs (126 atoms): 115 to 308 s each on 16 vCPUs (AMD EPYC, Intel Xeon).", "levels of the glass in our DFT code, once with HSE06 and twice with dielectric-dependent PBE0, 5 runs (126 atoms): 149 to 231 s each on 16 vCPUs (AMD EPYC).", "r²SCAN relaxation of the glass in our DFT code, with no result: 765 s on 16 vCPUs (Intel Xeon).", "melt and quench of the insulator on the channel with PET-MAD, 10 runs (252 atoms): 1,099 to 1,524 s each on 16 vCPUs (AMD EPYC).", "r²SCAN relaxation of the stack in our DFT code, 10 runs (252 atoms): 132 to 512 s each on 16 vCPUs (AMD EPYC, Intel Xeon)."]}